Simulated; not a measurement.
{"step": "AlBr2Cl* → AlBr2* + Cl*", "face": "Al₃Ti(110)", "about": "Part of a network of reactions for the thermal atomic layer deposition of Al3Ti on itself. The slab was cut from the crystal at rev-vdW-DF2's lattice (a = 3.833, c = 8.610 Å), and is 8.1 Å thick, with its lowest 57% of atoms held and Al outermost. In rev-vdW-DF2 it had the lowest surface energy of 23 endings of 9 low-index faces that aren't polar, each in its smallest cell, at chemical potentials midway between those of the film's equilibria with its two neighbouring solids. In rev-vdW-DF2's tests of this slab with Cl, CO and an adatom, a finer k-mesh than the energies' moved an energy of adsorption by up to 0.03 eV (1.9%), a wider cell (where the site was the same) by 0.007 eV (0.5%), and more held layers by 0.07 eV (4.5%), where the percentages are of those energies' mean size.", "method": "Plane-wave PAW DFT in our DFT code. rev-vdW-DF2 made the structures and vibrations, from starts that learned potentials proposed, and r²SCAN+rVV10, optB88-vdW and RPBE are single points on those structures. optB88-vdW is close kin to rev-vdW-DF2, so their agreement shows little, and RPBE has no dispersion, so it binds large fragments too weakly. A star marks what is adsorbed. Each fragment is alone in its cell on a clean face, where a film that grows is crowded and rough. Energies are electronic, with no zero-point energy unless they say so. The slab is Al66Ti18, with its lowest 48 atoms held, in a cell of 1.40 nm² by 25 Å, with a dipole correction. Its k-mesh is 2×2 shifted for structures and 3×3 shifted for energies, which are extrapolated from a Gaussian smearing of 0.2 eV. Each energy had a search for lower electronic states. rev-vdW-DF2's also tested for a magnet, and the other methods have spin only where it found one. Wavenumbers are with the slab held still, so by the reduced mass the stretch of a bond to one of its atoms is too low, by up to about half where that atom is much the lighter. Reactants and products are each at their lowest found, and apart, from runs that aren't among those timed here. Free molecules and solids were relaxed in rev-vdW-DF2 too, in cells and meshes of their own, and each method has one cutoff for them and the slab. Atoms count as bonded within 1.22 times the sum of their covalent radii plus 0.1 Å, and hollows of different stacking aren't told apart.", "search": "The learned potential PET-MAD began 18 scans and 40 guesses with the bonds half made, and refined the lowest, which it also tried at 24 other places. Another learned potential climbed from 32 copies of the lowest tops. DFT tried 1 of the lowest paths, and a lower one may exist. Moves between sites and conformers are taken to be faster than the step. One calculator jumped between all these structures, which is the likely cause of any warning on its trajectory's energy.", "known_errors": ["Against 15 barriers of small molecules on Ru, Rh, Ir and NiAl, derived from measurements (three are those of functionals that match molecular beams, one of them RPBE), the mean absolute error was 0.41 eV (46% of the mean size) in rev-vdW-DF2, 0.50 (55%) in r²SCAN+rVV10, 0.35 (39%) in optB88-vdW and 0.16 (18%) in RPBE. On average rev-vdW-DF2 put the 7 from the gas 0.56 eV (77%) too low, the 5 splittings on the surface 0.29 eV (31%) too low and the 3 recombinations 0.28 eV (22%) too high. In rev-vdW-DF2, 29 differences between them of over 0.2 eV (0.87 on average) were 58% off, and 86% had the right sign. So rev-vdW-DF2 missed our pass mark (0.2 eV and 25%, with differences under 50% off and 85% right in sign). RPBE met it. Trends between faces are barely tested. No measured case had a halogen, a precursor or a large ligand, or was on Mo or a silicide.", "In all 26 whole reactions that were checked against tabulated enthalpies (of metal halides, carbonyls and RuO₄), all four methods put the way from the gaseous precursor to the film too far uphill, by a mean 1.6 to 1.9 eV a molecule (47% to 57% of the mean size). Their spread doesn't show this error, and how it's shared among the steps is unknown.", "A random 162 steps were searched again on PET-MAD alone, about three times as hard and from another seed. In rev-vdW-DF2 its top was over 0.1 eV lower (about 14% of a typical barrier) in 24, and that much higher in 11. Only 10 of the lower ones were converged saddles that lead to the products, and those were at most 0.5 eV lower.", "As a test of the program alone, VASP made r²SCAN+rVV10 single points on the same structures for 1099 steps of smaller fragments without spin. Its barriers differed from our DFT code's by a mean 0.004 eV (0.6% of their mean size), and by at most 0.03."], "outcome": "The top is a saddle that was converged on DFT's forces, with a negative curvature along its mode. DFT relaxations from its two sides gave the structures before and after it. Those could stop at 0.05 eV/Å, so either may be a shelf and no true minimum.", "top_above_the_reactants_eV": {"rev-vdW-DF2": 0.19, "r²SCAN+rVV10": 0.23, "optB88-vdW": 0.2, "RPBE": 0.19, "range": "0.04 eV, 20% of their mean size (0.04 eV without RPBE)"}, "top_above_the_free_molecule_eV": {"rev-vdW-DF2": -1.97, "r²SCAN+rVV10": -2.0, "optB88-vdW": -1.94, "RPBE": -1.06, "range": "0.94 eV, 54% of their mean size (0.06 eV without RPBE)", "signs": "agree"}, "reaction_energy_eV": {"rev-vdW-DF2": 0.14, "r²SCAN+rVV10": 0.16, "optB88-vdW": 0.16, "RPBE": 0.07, "range": "0.09 eV, 68% of their mean size (0.02 eV without RPBE)", "signs": "agree"}, "rates": {"about": "By transition-state theory, at kT/h over the highest in free energy of the top and the two sides, with no tunnelling, diffusion or count of equivalent paths. Where two fragments meet, a constant is per site, and is to be multiplied by both coverages. The adsorbate's atoms vibrate harmonically on a rigid slab, with imaginary modes and those under 50 cm⁻¹ raised to that, which understates the entropy of what is loosely bound.", "°C": [200, 300, 400], "forward": {"rev-vdW-DF2_zero_point_change_to_the_top_eV": -0.01, "rev-vdW-DF2_prefactor_over_the_top_at_300_°C_per_s": "4.9e+12", "log10_rate_constant_per_s": {"rev-vdW-DF2": [10.8, 11.1, 11.4], "r²SCAN+rVV10": [10.4, 10.8, 11.1], "optB88-vdW": [10.6, 11.0, 11.3], "RPBE": [10.7, 11.1, 11.3], "range": [0.4, 0.3, 0.3], "range_without_RPBE": [0.4, 0.3, 0.3]}}, "backward": {"rev-vdW-DF2_zero_point_change_to_the_top_eV": 0.0, "rev-vdW-DF2_prefactor_over_the_top_at_300_°C_per_s": "2.1e+12", "log10_rate_constant_per_s": {"rev-vdW-DF2": [11.8, 11.9, 12.0], "r²SCAN+rVV10": [11.6, 11.7, 11.8], "optB88-vdW": [11.8, 11.9, 12.0], "RPBE": [11.0, 11.2, 11.4], "range": [0.8, 0.7, 0.6], "range_without_RPBE": [0.2, 0.2, 0.2]}}, "from_the_gas": {"about": "Of an ideal gas that is trapped at every collision, and then either leaves or takes this step, on 15 sites a nm².", "collisions_per_site_and_s_at_10_Pa": [5400.0, 4900.0, 4500.0], "log10_chance_per_collision": {"rev-vdW-DF2": [0.0, 0.0, 0.0], "r²SCAN+rVV10": [0.0, 0.0, 0.0], "optB88-vdW": [0.0, 0.0, 0.0], "RPBE": [0.0, 0.0, 0.0], "range": [0.0, 0.0, 0.0], "range_without_RPBE": [0.0, 0.0, 0.0]}}}, "in_rev-vdW-DF2": {"apart": {"AlBr2Cl*": "Al to 4 Al and 1 Ti; Br to 1 Al; Cl to 1 Al", "AlBr2*": "Al to 4 Al and 1 Ti; Br to 1 Al (×2)", "Cl*": "Cl to 2 Al"}, "along_the_path": {"before": {"eV_against_the_top_on_the_structures_mesh": -0.18, "parting_Al1–Cl4_Å": 2.37, "bonded": "Al to 4 Al and 1 Ti; Br to 1 Al (×2); Cl to 1 Al"}, "top": {"eV_against_the_top_on_the_structures_mesh": 0.0, "parting_Al1–Cl4_Å": 3.1, "bonded": "Al to 4 Al and 1 Ti; Br to 1 Al (×2); Cl to 1 Al"}, "after": {"eV_against_the_top_on_the_structures_mesh": -0.06, "parting_Al1–Cl4_Å": 3.62, "bonded": "Al to 4 Al and 1 Ti; Br to 1 Al (×2); Cl to 2 Al"}}, "at_the_top": {"bonds_to_the_slab_Å": {"Al1–Ti(s)": [2.59], "Al1–Al(s)": [2.88, 2.88, 2.9, 2.9], "Br2–Al(s)": [2.7], "Br3–Al(s)": [2.82], "Cl4–Al(s)": [2.29]}, "own_bonds_Å": {"Al1–Br2": 2.43, "Al1–Br3": 2.4}, "bader_charge_e": -1.48, "bader_charges_e": {"Al1": 0.9, "Br2": -0.79, "Br3": -0.77, "Cl4": -0.82}, "work_function_eV": {"clean": 4.3, "with_it": 4.69}, "d_band_centre_of_the_bonded_atoms_when_clean_eV": 1.23, "largest_move_of_a_slab_atom_Å": 0.09, "wavenumbers_cm-1": "69i 35 41 48 70 82 92 126 152 241 325 341", "structure_Å": "Al1 0.00 0.00 1.31; Br2 -1.13 1.65 2.70; Br3 1.41 -1.31 2.74; Cl4 -2.22 -1.99 2.16; Ti(s) 0.00 -0.02 -1.28; Al(s) 1.39 2.14 -0.06; Al(s) -1.36 -2.19 0.05; Al(s) -1.41 2.18 0.06; Al(s) 1.41 -2.19 0.06"}}, "notes": ["No barrier was sought between the gas and its adsorbed state."], "run_times": ["a search for a fragment's poses with the learned potential PET-MAD (88 atoms): 355 s on 16 vCPUs (AMD EPYC).", "a search for a step's saddles with the learned potential PET-MAD (88 atoms): 990 s on 16 vCPUs (AMD EPYC).", "rev-vdW-DF2 search for a saddle and its ends in our DFT code, with the learned potential PET-MAD choosing the steps (88 atoms): 384 s on 16 vCPUs (AMD EPYC).", "rev-vdW-DF2 relaxation of a slab in our DFT code (84 atoms): 22 s on 16 vCPUs (AMD EPYC).", "rev-vdW-DF2 single point on a slab in our DFT code, with a search for lower electronic states, 3 runs (84 to 88 atoms): 16 to 228 s each on 16 vCPUs (AMD EPYC).", "r²SCAN+rVV10 single point on a slab in our DFT code, with a search for lower electronic states, 2 runs (84 to 88 atoms): 87 to 91 s each on 16 vCPUs (AMD EPYC).", "optB88-vdW single point on a slab in our DFT code, with a search for lower electronic states, 2 runs (84 to 88 atoms): 23 to 31 s each on 16 vCPUs (AMD EPYC).", "RPBE single point on a slab in our DFT code, with a search for lower electronic states, 2 runs (84 to 88 atoms): 21 to 26 s each on 16 vCPUs (AMD EPYC).", "searches for saddles and their ends with a learned potential, and not DFT (88 atoms): 25 s on one shared H100.", "rev-vdW-DF2 force constants of an adsorbate by finite differences in our DFT code (88 atoms): 207 s on 16 vCPUs (AMD EPYC)."]}